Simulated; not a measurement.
{"formula": "FeAl2SnO6", "space_group": "P1", "property": "a calculation that gave no result", "of": {"calculation": "piezoelectricity"}, "method": {"name": "piezoelectricity, for the crystal as relaxed in r²SCAN+U (U = 2.5 eV on Fe)", "program": "dft"}, "notes": ["Perturbation theory here doesn't take r²SCAN+U with spin. So this calculation moves atoms for the vibrations and the Born charges, and takes the electronic permittivity from HSE06, or failing that from PBEsol. It also repeats the whole in PBEsol, for comparison.", "The remaining notes are on the crystal's structure and ground state.", "In our tests on oxides, the gap in r²SCAN with a U missed measured ones by 0.5 eV on average, and was about as often too wide as too narrow.", "r²SCAN+U can choose the wrong magnetic order, or give one to a crystal that really has none."], "structure": {"cell": {"a": 5.034, "b": 5.062, "c": 5.322, "alpha": 117.78, "beta": 90.49, "gamma": 119.8}, "sites": [["Fe", "1a", 0, 0, 0], ["Al", "1a", 0.2206, 0.4342, 0.6487], ["Al", "1a", 0.7217, 0.4351, 0.1446], ["Sn", "1a", 0.5108, 0.0137, 0.5177], ["O", "1a", 0.0894, 0.529, 0.3589], ["O", "1a", 0.3554, 0.2827, 0.8505], ["O", "1a", 0.4416, 0.2719, 0.3512], ["O", "1a", 0.578, 0.9151, 0.8521], ["O", "1a", 0.8375, 0.9157, 0.3586], ["O", "1a", 0.9405, 0.5031, 0.8501]], "relaxed_in": "r²SCAN+U (U = 2.5 eV on Fe)", "starting_structure": "a calculated one from the Alexandria database"}, "ground_state": {"method": "r²SCAN+U", "program": "dft", "energy_above_hull_meV_per_atom": 80, "magnetic_order": "antiferromagnetic"}, "notes_on_the_results": {"notes": ["Under a small strain the magnetic atoms' orbitals changed their filling, so the response couldn't be followed."]}, "run_times": {"this_calculation": ["r²SCAN+U finite-difference Γ-point phonons with their ground state (20 atoms, 96 k-points, spin-polarised): 34 min on 16 vCPUs (Intel Xeon).", "r²SCAN+U single point with Berry-phase polarisation, 70 runs (20 atoms, spin-polarised): from 30 s (108 k-points) to 2.8 min (196 k-points) on 16 vCPUs (Intel Xeon), summing to 65 min.", "HSE06 single point (20 atoms, 24 k-points, spin-polarised): 13 min on 16 vCPUs (Intel Xeon).", "HSE06 DFPT permittivity and Born charges with their ground state (20 atoms, 24 k-points, spin-polarised): 45 min on 16 vCPUs (Intel Xeon).", "Together these used 42 vCPU-hours."]}}